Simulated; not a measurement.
{"material": "amorphous SiO₂/largely crystalline HfO₂ with an oxide layer of 75% Ti and 25% Ge", "family": "dipole layers between amorphous silica and largely crystalline hafnia", "design": {"dopant": "Ti", "codopant": "Ge", "share": 25}, "added_cations_1e14_per_cm2": {"Ge": 1.81, "Ti": 5.44}, "method": "Learned potentials made this structure. NEP89 quenched the two films, and PET-MAD relaxed them, and then, with every mass set to 25 u, melted the middle of the stack at 5000 K, held it at 3200 K for 4.5 ps, cooled it to 1400 K in 9 ps and then to 100 K, and relaxed it. r²SCAN at 500 eV (PAW, Γ point, dipole correction) then relaxed it for up to 12 steps, towards 0.12 eV/Å. Atoms tagged 0 stayed where the potentials put them, and those tagged 2 moved as one body. The undoped stacks' and crystalline oxides' values were calculated beforehand in the DFT code, with the same PAW files. A threshold shift is the vacuum step of a blank, which is the same stack with a layer of HfO₂, less this stack's.", "check_against_measurements": "This method missed its check: for six elements, differences between mean shifts were 0.32 V off, where 0.25 was allowed and predicting no change gives 0.44. That supports a large change's direction, and not its size. The other quantities are unchecked. No measured shift was compared for Ge. Measured with Ti alone, in other stacks: about +0.25 V for 1 nm of its oxide (Maeng et al., Applied Physics Letters 96, 082905, 2010).", "limits": "There is no silicon channel, gate metal or fixed charge, and the layer was put at the interface by hand. The potentials have no explicit long-range electrostatics. PET-MAD's energies favour large dipoles more than r²SCAN's do, so it probably exaggerates differences between layers. The slab's free faces can set its gap. The melt's height is fixed by an assumed volume for each oxide, which the added thickness mostly repeats.", "note": "This is one small glass. Its step scatters from glass to glass by 0.6 to 1.2 V, depending on the layer, so only the mean of many is a prediction. A state's shares are as the DFT code divides it among the atoms, and another division would give other shares.", "zero_of_the_shifts": "The blank only adds HfO₂ to HfO₂, which should shift nothing, yet its vacuum step lies 0.26 ± 0.05 V from that of the stack with no layer, for an unknown cause. So the zero of these shifts is unsure by about that much, and those from the blank were mostly more negative than the measured ones. This layer's mean shift is negative from the blank and positive from the stack with no layer, so the calculation doesn't show which way it moves a threshold.", "threshold_shift_of_all_cells_V": {"mean": -0.078, "standard_error": 0.054, "cells": 124, "mean_from_the_stack_with_no_layer": 0.187}, "r2SCAN": {"vacuum_step_hafnia_less_silica_eV": -1.486, "slab_gap_eV": 3.326, "highest_filled_state_shares": {"O": 0.95, "Si": 0.03, "Hf": 0.01, "Ti": 0.01, "Ge": 0.0}, "lowest_empty_state_shares": {"O": 0.2, "Si": 0.01, "Hf": 0.01, "Ti": 0.77, "Ge": 0.0}, "threshold_shift_V": 0.116, "largest_force_left_eV_per_angstrom": 0.094, "dopants": {"Ge": {"effective_coordination_number": 4.06, "oxygen_bond_angstrom": 1.785, "share_of_its_oxygens_on_Si": 0.38, "share_of_its_oxygens_on_Hf": 0.5}, "Ti": {"effective_coordination_number": 4.54, "oxygen_bond_angstrom": 1.878, "share_of_its_oxygens_on_Si": 0.29, "share_of_its_oxygens_on_Hf": 0.58}}, "Si_O_Si_bridges": 42, "oxygens_on_one_Si": 12, "O_O_bonds": 0}, "structure_from_the_learned_potentials": {"cell_angstrom": [10.5, 10.5, 29.0], "elements": "O O Si O O O O Si Si O O Si O O O Si O O Si Si Si O O Si O O O Si O O Si Si O O O O O Si Si O O O Si Si O O Si O O Si O O O O O O O O O Si O Si Si O O O O Si Si O O Si Hf O O O Hf Hf O O O Hf O Hf O Hf Hf O O Hf Hf O O O O Hf O O O O Hf Hf O Hf Hf O O O O O O O O O Hf Hf Hf Hf O O O O O Hf O O Hf O O O O Hf O O O Hf Hf O O O Hf O O O O O O O Ti Ti O O Ge O Ge O Ti Ti O O O Ti O O O O Ti O", "tags": "100010111010110001101101111100110011101101010001000101011110010100001000112212121111212222222122211212122112112211121222122111111112122211221221111111111111111111111111", "positions_angstrom": [[8.447, 1.794, 10.421], [0.514, 7.755, 8.085], [7.578, 5.099, 6.123], [5.448, 2.96, 7.477], [10.16, 0.124, 11.372], [6.96, 9.418, 5.906], [9.497, 8.304, 12.284], [8.7, 3.295, 13.05], [2.508, 0.616, 9.528], [1.35, 4.02, 5.539], [1.455, 9.148, 12.947], [0.034, 3.964, 6.523], [1.099, 1.516, 9.723], [3.17, 7.284, 11.733], [3.249, 5.728, 5.769], [6.077, 6.374, 8.377], [7.47, 6.648, 5.549], [9.776, 6.035, 9.754], [10.013, 1.187, 10.169], [3.808, 7.034, 6.533], [5.884, 1.884, 12.339], [7.229, 2.758, 12.609], [5.039, 7.69, 5.704], [8.622, 10.46, 14.887], [0.722, 3.863, 14.697], [7.86, 9.75, 10.604], [6.066, 1.044, 10.924], [4.347, 4.169, 11.31], [6.71, 7.757, 7.81], [0.316, 5.029, 7.715], [7.268, 0.636, 9.893], [2.56, 10.297, 12.584], [4.504, 6.445, 7.907], [2.979, 3.756, 7.61], [8.489, 4.18, 14.392], [2.818, 0.102, 11.012], [3.683, 3.83, 14.427], [4.164, 3.02, 8.434], [9.504, 5.654, 11.296], [8.176, 10.314, 13.289], [4.05, 3.232, 5.286], [1.892, 6.149, 9.657], [5.555, 2.891, 5.871], [8.862, 9.746, 11.919], [9.461, 0.794, 8.717], [3.743, 1.508, 8.842], [9.966, 0.881, 7.187], [8.046, 6.193, 11.769], [0.534, 10.145, 6.875], [2.902, 4.169, 6.019], [2.411, 9.718, 8.614], [6.229, 6.432, 9.941], [6.595, 4.036, 5.359], [4.55, 2.747, 11.953], [0.008, 2.388, 6.911], [3.967, 9.618, 13.052], [5.474, 5.144, 11.951], [2.829, 4.711, 11.692], [0.571, 6.222, 11.925], [0.559, 6.25, 8.725], [9.084, 4.483, 5.957], [6.454, 6.366, 11.519], [1.488, 8.949, 7.529], [4.482, 3.993, 9.702], [8.576, 0.774, 6.377], [6.12, 1.372, 5.696], [6.996, 5.216, 7.658], [7.029, 0.372, 6.632], [2.163, 6.122, 11.254], [2.605, 8.134, 6.643], [6.599, 0.377, 8.256], [6.583, 7.89, 6.185], [1.6, 1.859, 17.683], [3.061, 9.006, 19.937], [6.573, 5.598, 23.706], [1.654, 0.35, 21.9], [4.191, 3.684, 19.553], [2.765, 9.096, 22.182], [8.142, 3.204, 17.748], [9.431, 3.848, 21.701], [9.798, 2.148, 13.413], [1.662, 5.554, 18.327], [0.267, 2.291, 19.282], [9.423, 3.771, 19.453], [4.131, 2.1, 23.67], [1.733, 9.132, 18.222], [0.179, 0.346, 23.287], [4.184, 0.35, 21.706], [9.38, 2.099, 23.661], [2.768, 2.099, 22.191], [8.015, 5.597, 22.178], [9.378, 5.602, 23.657], [6.574, 9.092, 23.706], [3.129, 2.01, 20.133], [1.322, 2.098, 23.714], [5.43, 0.344, 23.291], [4.182, 3.846, 21.707], [3.109, 5.638, 19.996], [2.039, 8.823, 16.137], [6.9, 3.845, 21.899], [4.334, 7.384, 19.563], [5.428, 7.344, 23.284], [0.35, 9.058, 19.814], [5.429, 3.845, 23.292], [8.017, 2.096, 22.184], [8.127, 5.623, 19.752], [0.27, 5.639, 19.837], [1.651, 3.847, 21.9], [5.475, 2.173, 19.092], [5.935, 7.479, 18.235], [9.429, 7.346, 21.695], [6.901, 0.346, 21.896], [8.11, 0.205, 18.246], [5.542, 5.155, 18.94], [6.796, 1.613, 17.36], [0.176, 3.847, 23.289], [9.323, 3.744, 16.151], [2.765, 5.599, 22.184], [1.321, 5.6, 23.708], [9.433, 0.351, 21.699], [3.006, 7.3, 17.986], [4.179, 7.345, 21.7], [6.574, 2.094, 23.71], [4.401, 0.399, 19.522], [0.011, 2.173, 16.358], [8.39, 2.117, 20.134], [9.609, 0.434, 19.544], [7.921, 5.773, 16.796], [4.37, 7.463, 14.677], [2.946, 0.325, 18.116], [10.071, 7.077, 14.726], [0.176, 7.347, 23.281], [8.287, 9.168, 20.161], [1.648, 7.348, 21.889], [4.131, 9.095, 23.656], [8.015, 9.096, 22.176], [9.146, 7.435, 16.403], [2.429, 1.773, 15.805], [6.899, 7.346, 21.889], [1.323, 9.094, 23.706], [9.722, 7.43, 19.65], [9.38, 9.098, 23.652], [4.129, 5.6, 23.662], [9.459, 4.13, 11.811], [2.318, 5.578, 16.317], [5.71, 10.389, 17.904], [5.329, 1.289, 13.741], [7.856, 1.184, 15.645], [6.929, 9.187, 18.745], [0.435, 7.716, 13.287], [5.223, 2.284, 16.29], [0.298, 7.391, 17.749], [7.01, 6.006, 18.337], [0.43, 0.148, 17.937], [4.321, 7.931, 12.983], [8.281, 7.79, 18.246], [4.111, 2.121, 14.92], [2.176, 4.813, 14.631], [5.585, 9.143, 20.038], [2.022, 6.637, 14.087], [5.917, 7.67, 12.312], [2.867, 7.353, 15.744], [2.61, 3.712, 18.236], [8.321, 9.064, 15.705], [2.161, 1.136, 13.398], [10.426, 4.583, 17.615], [0.693, 1.637, 14.552], [10.27, 0.084, 14.851]]}, "structure_after_r2SCAN": {"cell_angstrom": [10.5, 10.5, 29.0], "elements": "O O Si O O O O Si Si O O Si O O O Si O O Si Si Si O O Si O O O Si O O Si Si O O O O O Si Si O O O Si Si O O Si O O Si O O O O O O O O O Si O Si Si O O O O Si Si O O Si Hf O O O Hf Hf O O O Hf O Hf O Hf Hf O O Hf Hf O O O O Hf O O O O Hf Hf O Hf Hf O O O O O O O O O Hf Hf Hf Hf O O O O O Hf O O Hf O O O O Hf O O O Hf Hf O O O Hf O O O O O O O Ti Ti O O Ge O Ge O Ti Ti O O O Ti O O O O Ti O", "tags": "100010111010110001101101111100110011101101010001000101011110010100001000112212121111212222222122211212122112112211121222122111111112122211221221111111111111111111111111", "positions_angstrom": [[8.476, 1.653, 10.488], [0.514, 7.755, 8.085], [7.578, 5.099, 6.123], [5.448, 2.96, 7.477], [10.206, -0.076, 11.272], [6.96, 9.418, 5.906], [9.527, 8.122, 12.157], [8.708, 3.184, 12.868], [2.537, 0.596, 9.524], [1.35, 4.02, 5.539], [1.509, 9.004, 12.768], [0.034, 3.964, 6.523], [1.121, 1.47, 9.772], [3.288, 7.174, 11.599], [3.249, 5.728, 5.769], [6.077, 6.374, 8.377], [7.47, 6.648, 5.549], [9.765, 6.054, 9.728], [10.042, 1.089, 10.178], [3.808, 7.034, 6.533], [5.893, 1.775, 12.247], [7.201, 2.703, 12.492], [5.039, 7.69, 5.704], [8.635, 10.286, 14.678], [0.769, 3.666, 14.456], [7.896, 9.599, 10.457], [6.085, 0.892, 10.881], [4.369, 4.099, 11.297], [6.71, 7.757, 7.81], [0.316, 5.029, 7.715], [7.299, 0.529, 9.861], [2.618, 10.159, 12.488], [4.504, 6.445, 7.907], [2.979, 3.756, 7.61], [8.535, 4.101, 14.189], [2.946, 0.015, 10.953], [3.737, 3.694, 14.268], [4.164, 3.02, 8.434], [9.524, 5.572, 11.241], [8.156, 10.146, 13.101], [4.05, 3.232, 5.286], [1.904, 6.091, 9.622], [5.555, 2.891, 5.871], [8.891, 9.557, 11.771], [9.461, 0.794, 8.717], [3.743, 1.508, 8.842], [9.966, 0.881, 7.187], [8.064, 6.037, 11.77], [0.534, 10.145, 6.875], [2.902, 4.169, 6.019], [2.411, 9.718, 8.614], [6.252, 6.37, 9.936], [6.595, 4.036, 5.359], [4.562, 2.639, 11.849], [0.008, 2.388, 6.911], [3.998, 9.488, 13.035], [5.476, 5.078, 11.955], [2.839, 4.618, 11.688], [0.609, 6.092, 11.86], [0.559, 6.25, 8.725], [9.084, 4.483, 5.957], [6.489, 6.269, 11.508], [1.488, 8.949, 7.529], [4.492, 4.004, 9.684], [8.576, 0.774, 6.377], [6.12, 1.372, 5.696], [6.996, 5.216, 7.658], [7.029, 0.372, 6.632], [2.205, 6.04, 11.209], [2.605, 8.134, 6.643], [6.599, 0.377, 8.256], [6.583, 7.89, 6.185], [1.65, 1.647, 17.486], [3.08, 8.785, 19.665], [6.61, 5.374, 23.423], [1.691, 0.126, 21.617], [4.219, 3.46, 19.277], [2.802, 8.873, 21.899], [8.163, 3.003, 17.508], [9.468, 3.625, 21.419], [9.767, 2.007, 13.253], [1.677, 5.334, 18.059], [0.289, 2.077, 19.048], [9.452, 3.555, 19.191], [4.168, 1.876, 23.388], [1.732, 8.924, 17.963], [0.216, 0.123, 23.004], [4.221, 0.127, 21.423], [9.417, 1.876, 23.379], [2.805, 1.876, 21.908], [8.052, 5.374, 21.895], [9.415, 5.379, 23.375], [6.612, 8.869, 23.424], [3.132, 1.78, 19.83], [1.359, 1.874, 23.431], [5.467, 0.121, 23.008], [4.219, 3.623, 21.424], [3.159, 5.422, 19.715], [2.03, 8.63, 15.886], [6.938, 3.622, 21.616], [4.339, 7.18, 19.298], [5.466, 7.121, 23.002], [0.373, 8.83, 19.553], [5.466, 3.622, 23.009], [8.054, 1.873, 21.901], [8.143, 5.411, 19.48], [0.306, 5.426, 19.583], [1.689, 3.624, 21.618], [5.514, 1.923, 18.89], [5.954, 7.22, 18.015], [9.466, 7.123, 21.412], [6.938, 0.123, 21.614], [8.131, -0.02, 17.987], [5.592, 4.828, 18.601], [6.823, 1.414, 17.157], [0.214, 3.624, 23.007], [9.345, 3.531, 15.915], [2.802, 5.376, 21.902], [1.358, 5.377, 23.425], [9.47, 0.128, 21.416], [3.024, 7.088, 17.713], [4.216, 7.122, 21.418], [6.611, 1.87, 23.428], [4.427, 0.174, 19.244], [0.054, 1.978, 16.15], [8.405, 1.893, 19.852], [9.63, 0.222, 19.278], [7.93, 5.55, 16.534], [4.438, 7.273, 14.573], [2.977, 0.088, 17.84], [10.13, 6.792, 14.561], [0.213, 7.124, 22.999], [8.311, 8.952, 19.883], [1.685, 7.124, 21.607], [4.168, 8.872, 23.374], [8.052, 8.873, 21.894], [9.122, 7.232, 16.155], [2.455, 1.598, 15.612], [6.936, 7.123, 21.606], [1.36, 8.871, 23.424], [9.743, 7.205, 19.371], [9.418, 8.875, 23.369], [4.167, 5.377, 23.379], [9.499, 4.01, 11.641], [2.29, 5.375, 16.05], [5.732, 10.17, 17.626], [5.346, 1.154, 13.633], [7.885, 1.021, 15.435], [6.954, 8.964, 18.478], [0.477, 7.598, 13.193], [5.24, 2.177, 16.162], [0.3, 7.168, 17.485], [7.015, 5.742, 18.061], [0.451, -0.055, 17.692], [4.384, 7.813, 12.899], [8.292, 7.58, 17.986], [4.136, 1.995, 14.794], [2.2, 4.647, 14.349], [5.606, 8.929, 19.764], [2.088, 6.517, 13.874], [6.004, 7.6, 12.286], [2.9, 7.158, 15.567], [2.633, 3.512, 17.97], [8.332, 8.877, 15.466], [2.171, 1.012, 13.238], [10.441, 4.368, 17.365], [0.704, 1.477, 14.359], [10.283, -0.101, 14.617]]}, "run_times": ["melt and quench of 2 cells with the learned potential PET-MAD, 64 runs (168 atoms): 2,078 to 5,121 s each on 4 vCPUs (AMD EPYC, Intel Xeon).", "r²SCAN relaxation, 128 runs (168 atoms): 101 to 669 s each on 16 vCPUs (AMD EPYC, Intel Xeon).", "HSE06 single point, 4 runs (168 atoms): 376 to 597 s each on 16 vCPUs (AMD EPYC)."]}